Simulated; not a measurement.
{"material": "amorphous Si₅₈Al₁₅B₁₄Sr₁₃ oxynitride with 36% N", "nominal_atomic_percent": {"Al": 6.09, "B": 5.69, "N": 21.38, "O": 38.0, "Si": 23.56, "Sr": 5.28}, "how_its_cells_were_made": "The learned potential PET-MAD-S 1.6 cooled 6 melts of about 100 atoms (starting temperature 3900 to 4400 K) at 110 to 120 K/ps, with its pressure corrected to DFT's, to 45% of their starting temperature, and then to 300 K in a few ps. VASP, in r²SCAN+rVV10 without spin, then relaxed each glass's atoms and volume at 0 K. Springs kept the hot anions from pairing. So fast a quench leaves more disorder than a real glass has, and the composition may really crystallise or unmix.", "cell": "Number 1 of 6. One cell's values scatter about the glass's.", "atoms_in_the_cell": {"Al": 6, "B": 6, "N": 22, "O": 38, "Si": 24, "Sr": 5}, "structure": {"method": "A learned potential's quench, last relaxed in r²SCAN+rVV10 by our DFT code.", "cubic_cell_side_angstrom": 10.756, "positions_angstrom": {"Al": [[1.69, 6.07, 10.21], [6.87, 1.35, 5.19], [5.38, 5.95, 9.3], [0.21, 5.02, 6.14], [8.35, 9.88, 10.65], [4.29, 9.94, 0.26]], "B": [[7.82, 7.29, 9.76], [2.45, 2.6, 9.18], [0.75, 4.48, 8.59], [0.67, 3.16, 10.65], [4.22, 2.3, 0.19], [5.15, 2.98, 5.39]], "N": [[7.99, 2.81, 5.67], [6.48, 7.48, 9.26], [7.42, 10.12, 9.03], [8.65, 6.21, 9.19], [2.15, 8.41, 5.6], [7.22, 5.38, 6.81], [8.37, 8.03, 0.19], [4.48, 9.64, 9.16], [10.48, 6.61, 5.22], [2.05, 3.91, 8.28], [9.16, 5.46, 1.05], [7.68, 8.01, 4.92], [3.46, 10.62, 6.64], [10.6, 3.25, 6.3], [4.48, 5.44, 7.7], [0.96, 2.03, 9.81], [0.37, 4.49, 10.01], [1.62, 10.06, 8.96], [3.17, 1.53, 8.42], [0.87, 3.33, 3.82], [7.56, 0.04, 4.15], [5.67, 4.3, 5.15]], "O": [[4.31, 6.55, 2.56], [0.9, 10.47, 2.65], [2.96, 4.31, 2.41], [6.11, 8.82, 7.04], [6.7, 6.52, 1.79], [1.84, 6.53, 3.54], [3.07, 10.52, 3.99], [5.37, 1.99, 4.51], [7.38, 2.32, 2.63], [2.35, 2.26, 5.73], [4.64, 2.65, 6.63], [2.66, 1.7, 2.32], [9.58, 1.06, 2.78], [5.27, 6.8, 5.49], [2.09, 6.44, 1.07], [5.22, 8.68, 1.05], [4.33, 0.93, 0.15], [4.91, 9.13, 4.81], [9.87, 9.48, 4.14], [9.16, 1.22, 7.71], [9.1, 7.32, 2.84], [8.79, 9.78, 6.52], [2.84, 9.87, 1.32], [0.09, 5.41, 7.84], [0.2, 7.03, 10.18], [10.08, 10.46, 10.38], [7.73, 10.72, 1.28], [6.52, 4.58, 9.27], [0.74, 3.19, 1.26], [6.74, 0.74, 6.85], [2.0, 5.66, 6.11], [4.63, 6.17, 0.09], [0.27, 0.89, 5.03], [5.32, 2.99, 0.47], [3.15, 3.02, 10.37], [8.69, 3.63, 8.21], [8.24, 5.29, 4.32], [2.37, 6.55, 8.69]], "Si": [[2.81, 5.34, 7.65], [7.41, 4.36, 5.44], [0.62, 0.39, 9.7], [8.01, 0.03, 7.57], [6.03, 9.02, 8.66], [3.38, 1.57, 6.74], [5.23, 7.11, 1.28], [5.52, 5.51, 6.4], [8.41, 9.56, 4.91], [10.53, 0.15, 3.71], [2.83, 5.94, 2.41], [3.19, 10.51, 8.38], [3.37, 9.56, 5.28], [8.9, 6.85, 4.42], [9.86, 5.76, 10.34], [0.84, 2.42, 5.2], [1.49, 7.02, 5.06], [6.02, 8.21, 5.55], [9.15, 2.68, 6.95], [1.83, 3.09, 2.51], [8.28, 6.85, 1.45], [7.79, 4.99, 8.36], [2.5, 0.09, 2.54], [7.92, 0.81, 2.63]], "Sr": [[0.37, 8.13, 7.84], [0.42, 8.35, 1.48], [5.91, 2.11, 8.96], [5.64, 3.97, 2.46], [9.42, 3.63, 2.7]]}}, "density": {"method": "The volume that VASP's r²SCAN+rVV10 gave after the learned potential's quench.", "known_error": "It was 4% from the measured density (root mean square) in 45 oxide glasses and dense films.", "g_per_cm3": 3.01}, "thermal_conductivity": {"method": "Calculated by the harmonic theory of Allen and Feldman, in r²SCAN+rVV10 without spin, by our plane-wave PAW DFT code. That relaxed the cell's atoms again at its volume, to 0.003 eV/Å, and found its force constants by perturbation theory, at 500 eV and Γ. They were interpolated to 4×4×4 wavevectors, with the long-ranged forces of the Born charges. A mode's diffusivity sums its couplings to the others by the heat flux, and we gave that sum's delta function a Gaussian's standard deviation of 1.6 meV, which is four spacings of the lower half of the modes. The modes have Bose–Einstein statistics, and the structure is frozen at every temperature. Anharmonicity, the long free paths of sound waves, any electrons' heat and a film's interfaces are left out.", "known_error": "It usually reads low, and it failed its check on films. For about 55 bulk oxide glasses at room temperature, it gave a median 0.8 of the measured value, and 0.65 to 1.1 for eight in ten. About a quarter of those were measured as diffusivities, which we multiplied by our own heat capacities. For 19 oxide and nitride films the median was 0.8 too, but that range was 0.5 to 1.6, and it predicted the changes between one laboratory's films no better than assuming none. In–Zn and In–Ga–Zn oxides read 0.45 to 0.75, and no oxide of Hf or Zr could be checked. Other temperatures are nearly unchecked, and the cold values can be much lower still, as Si₃N₄'s was at 100 K.", "at_300_k_w_per_m_k": 0.997, "along_x_y_and_z_at_300_k_w_per_m_k": [0.985, 0.995, 1.01], "by_temperature_w_per_m_k": {"100 K": 0.428, "150 K": 0.64, "200 K": 0.796, "250 K": 0.911, "300 K": 0.997, "400 K": 1.11, "500 K": 1.18, "600 K": 1.23}}, "dielectric_response": {"method": "Perturbation theory in r²SCAN+rVV10 by our DFT code, on a shifted 2×2×2 mesh, with the ions' part from the harmonic modes at Γ. One soft mode can dominate that part in a cell.", "known_error": "These weren't themselves checked against measurements. In 356 oxide cells both constants were a median 2% above those of a method in VASP, whose static constant erred by about 25% against measured oxides. That one was 1.6 to 1.8 times too high for five of nine films with much La or Zr, and only 0.4 to 0.6 of the four highest measured constants, those of Nb₂O₅, SrTa₂O₆, LaLuO₃ and a bismuth borate.", "electronic_dielectric_constant": 3.03, "static_dielectric_constant": 7.68, "mean_born_charges_e": {"Al": 2.7, "B": 2.08, "N": -2.16, "O": -1.85, "Si": 3.18, "Sr": 2.52}}, "run_times": ["r²SCAN+rVV10 relaxation, perturbation theory with a field and Allen–Feldman sums in our DFT code (101 atoms): 472 s on 16 vCPUs (AMD EPYC)."]}